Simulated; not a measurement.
{"formula": "Y3ScC2Te2", "space_group": "P3m1", "property": "band gap", "method": {"name": "HSE06, without phonons or spin–orbit coupling, but for the values that name the coupling", "program": "dft", "known_error": "In our tests HSE06 closed several narrow gaps, of up to 0.3 eV, and an optical one of 0.75 eV. A zero can also be false where the real crystal has a lower symmetry."}, "notes": ["The calculation keeps the crystal's symmetry, so it could miss a gap that needs orbitals or charges to order, or atoms to pair."], "values": {"band_gap_eV": 0.0, "band_gap_with_spin_orbit_eV": 0.0}, "structure": {"cell": {"a": 3.793, "c": 13.735}, "sites": [["Y", "1a", 0, 0, 0], ["Y", "1a", 0, 0, 0.3212], ["Y", "1b", "1/3", "2/3", 0.5131], ["Sc", "1b", "1/3", "2/3", 0.8198], ["C", "1c", "2/3", "1/3", 0.4175], ["C", "1c", "2/3", "1/3", 0.906], ["Te", "1a", 0, 0, 0.6749], ["Te", "1b", "1/3", "2/3", 0.1608]], "relaxed_in": "r²SCAN", "starting_structure": "a calculated one from the Open Quantum Materials Database"}, "ground_state": {"method": "r²SCAN", "program": "dft", "energy_above_hull_meV_per_atom": 38, "band_gap_eV": 0.0, "band_gap_with_spin_orbit_eV": 0.0, "magnetic_order": "none"}, "notes_on_the_results": {"notes": ["The valence and conduction bands overlap, by at least 0.43 eV.", "When HSE06 is made self-consistent with spin–orbit coupling, any gap is still under 0.05 eV."]}, "run_times": {"this_property": ["HSE06 single point with band energies (8 atoms, 98 k-points, bands at 2 k-points): 30 s on 16 vCPUs (AMD EPYC).", "HSE06+SOC single point with band energies (8 atoms, 98 k-points, bands at 1 k-point): 2.6 min on 16 vCPUs (AMD EPYC).", "Together these used 50 vCPU-minutes."]}}